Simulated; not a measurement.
{"material": "amorphous As₃₄Te₆₆", "family": "selector and phase-change alloys", "design": {"base": "Te", "second": "As", "second_percent": 34, "third": null, "third_percent": 0, "fourth": null, "fourth_percent": 0}, "nominal_atomic_percent": {"As": 34.0, "Te": 66.0}, "method": "A learned potential (a NEP) cooled 6 melts of about 100 atoms (starting temperature 1200 K) at 0.7 to 2.1 K/ps, under 0.3 GPa, and another, PET-MAD, annealed them. r²SCAN+rVV10 then relaxed each glass's atoms and volume at 0 K. The melts were cooled under a load, which was chosen to bring six trial glasses near their measured densities. So fast a quench leaves more disorder than a real glass has, and the composition may really crystallise or unmix. VASP then calculated the cells in r²SCAN+rVV10 at one k-point, without spin. A learned potential proposes how the ions follow a strain or a field, and directions in which it slides are pinned. That can leave one cell's modulus a fifth too high. The moduli are Voigt's averages, an upper bound. Neighbours are counted within 0.4 Å of the sum of their covalent radii but not across four-membered rings, and their means are over the atoms. The mean bond length averages each kind of bond's median. The formation energy is from the elements' crystals and molecules, with no correction. The electrons' responses are plain r²SCAN's. The spectrum is of independent electrons on a finer mesh, with the empty bands raised by HSE06's shift. Tauc's line is fitted where α is 100,000 to 400,000 per cm. The index is at 1550 nm, from that spectrum alone. The index leaves out the defects' absorption, below the Tauc gap or under 0.25 eV in r²SCAN. A nearly gapless cell's index can be a fifth from the others'.", "check_against_measurements": {"summary": "Against measurements on chalcogenide films and glasses, this method's mean error, and its root-mean-square error in a change, were: density 3% low and 4% (32 cases, and 1 with no value); Young's modulus 14% low and 20% (32 cases); index 7% high and 11% (18 cases); dielectric constant κ 4% high and 24% (8 cases, and 2 with no value); Tauc gap 22% low and 29% (27 cases). Over amorphous materials of all sorts, they were 1% high and 2% for 50 bond lengths, and 1% high and 13% for 53 coordination numbers. Between like materials the Tauc gap did no better than predicting no change. There were too few cases to judge dielectric constant κ. No formation energy or thermal conductivity was compared.", "properties": {"density": {"bar": "met", "least_change_taken_as_resolved": "10%"}, "Young's modulus": {"bar": "missed, with an error in a change of 20%, against a bar of 13% and 44% for predicting no change", "least_change_taken_as_resolved": "22%"}, "refractive index": {"bar": "missed, with an error in a change of 11%, against a bar of 3.5% and 22% for predicting no change", "least_change_taken_as_resolved": "13%"}, "mean bond length": {"bar": "missed, with an error in a change of 2.7% among films, against a bar of 2% and 22% for predicting no change", "least_change_taken_as_resolved": "4%"}, "mean coordination number": {"bar": "missed, with an error in a change of 13% (15% among films), against a bar of 10% and 69% for predicting no change", "least_change_taken_as_resolved": "17%"}}, "failed": {"Tauc gap, between like materials": "an error in a change of 29%, against a bar of 9% and 24% for predicting no change"}}, "remarks": ["Tauc's line is fitted to the cells' mean r²SCAN spectrum of independent electrons, raised by that much, where α is 100,000 to 400,000 cm⁻¹."], "density_g_per_cm3": {"mean": 5.462, "standard_error": 0.024, "cells": 6}, "youngs_modulus_gpa": {"mean": 19.683, "standard_error": 0.738, "cells": 6}, "refractive_index": {"mean": 4.727, "standard_error": 0.11, "cells": 4}, "tauc_gap_ev": {"mean": 0.668, "standard_error": 0.025, "cells": 4}, "mean_coordination": {"mean": 2.44, "standard_error": 0.027, "cells": 6}, "mean_bond_length_angstrom": {"mean": 2.688, "standard_error": 0.007, "cells": 6}, "formation_energy_ev_per_atom": {"mean": 0.12, "standard_error": 0.002, "cells": 6}, "neighbours": {"As": {"As": {"number": 1.206, "median_distance_angstrom": 2.503}, "Te": {"number": 1.814, "median_distance_angstrom": 2.655}}, "Te": {"As": {"number": 0.934, "median_distance_angstrom": 2.655}, "Te": {"number": 1.207, "median_distance_angstrom": 2.836}}}, "spectrum": {"note": "Near and below the gap it includes the defect states that so fast a quench leaves.", "photon_energy_ev": [0.2, 0.7, 1.2, 1.7, 2.2, 2.7, 3.2, 3.7], "epsilon_2": [0.0, 3.223, 9.775, 17.002, 19.813, 18.7, 15.872, 13.047]}, "notes_on_the_results": {"remarks": ["1 of the 6 melts showed Bragg peaks at first, and ended amorphous only when cooled again, faster.", "Cell 1 gave no response to a field. Its gap in r²SCAN is under 0.25 eV, which is too narrow for a finite field.", "Cell 2 gave no response to a field. Its Born charges missed their sum rule by over 0.1 e an atom, as a stalled run's can, and it is left out.", "Cell 3 gave no response to a field. The electrons didn't reach self-consistency.", "HSE06's highest filled and lowest empty levels at Γ, which may be a defect's, lie 0.37, 0.41, 0.87, 0.77 eV apart in the cells. It puts the six levels on each side of the gap 0.30 eV further apart, on average, than r²SCAN does.", "The cells' own indices are 4.463, 4.972, 4.864, 4.624, and those cells' mean density is 5.465 g/cm³.", "These cells' mean spectrum absorbs at the index's wavelength (α is about 30,000 cm⁻¹), so that figure is the real part."]}, "run_times": ["melt and quench on a learned NEP in LAMMPS, and an anneal on PET-MAD-S 1.6, 6 runs (100 atoms): 639 to 839 s each on 4 vCPUs (AMD EPYC, Intel Xeon).", "r²SCAN+rVV10 relaxation in VASP, 6 runs (100 atoms): 1,863 to 3,183 s each on 16 vCPUs (AMD EPYC, Intel Xeon).", "r²SCAN response to a field in VASP, with no result, 2 runs: 145 to 13,626 s each on 16 vCPUs (AMD EPYC).", "r²SCAN+rVV10 elastic constants in VASP, 6 runs (100 atoms): 948 to 1,463 s each on 16 vCPUs (AMD EPYC).", "HSE06 levels in VASP, 4 runs (100 atoms): 171 to 319 s each on 16 vCPUs (AMD EPYC, Intel Xeon).", "r²SCAN optical spectrum in VASP, 4 runs (100 atoms): 443 to 693 s each on 16 vCPUs (AMD EPYC, Intel Xeon).", "r²SCAN response to a field in VASP, 2 runs (100 atoms): 3,252 to 3,388 s each on 16 vCPUs (AMD EPYC).", "r²SCAN+rVV10 force constants in VASP (100 atoms): 640 s on 16 vCPUs (AMD EPYC)."]}